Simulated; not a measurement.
{"formula": "Rb2ZnBiH", "space_group": "P2_1/m", "property": "spin–orbit splittings at the band edges", "method": {"name": "r²SCAN with spin–orbit coupling", "program": "dft", "known_error": "In our tests on 11 semiconductors with no atom heavier than tellurium, r²SCAN's split-off energies were typically 5% under the measured ones (in Carrier and Wei, arXiv:cond-mat/0403409), while its gaps are usually too narrow, and its spin splittings have had only one test against measurement (Sakano et al., arXiv:1205.3005)."}, "notes": ["The bands, and so the gap, were made self-consistent with spin–orbit coupling, with no atom moved.", "The crystal has an inversion, which with time reversal keeps every level twofold, so no band's spins are split.", "Coordinates of k are in the reciprocal axes of the conventional cell.", "The remaining notes are on the crystal's structure and ground state.", "Without spin–orbit coupling, the gap in r²SCAN+rVV10 of a compound of Pb, Bi or Po can be far wider than the real one, as it is in PbTe and Bi₂Te₃.", "With spin–orbit coupling a gap in r²SCAN+rVV10 is usually too narrow, so it needn't be nearer the real one than the gap without."], "caution": "Some of these results are doubtful; see the notes after them.", "structure": {"cell": {"a": 7.374, "b": 4.573, "c": 10.222, "beta": 108.92}, "sites": [["Rb", "2e", 0.2013, 0.25, 0.4014], ["Rb", "2e", 0.2149, 0.25, 0.9614], ["Zn", "2e", 0.5502, 0.25, 0.7646], ["Bi", "2e", 0.6528, 0.25, 0.2861], ["H", "2e", 0.7904, 0.25, 0.8287]], "relaxed_in": "r²SCAN+rVV10", "starting_structure": "a calculated one from the Alexandria database"}, "values": {"r²SCAN_gap_without_the_coupling_eV": 1.42, "r²SCAN_gap_with_the_coupling_eV": 1.22, "valence_top_at": "zone-boundary point k = (0.5, 0, 0)", "conduction_bottom_at": "zone-boundary point k = (0.5, 0, 0)", "valence_spin_splitting_meV": 0, "valence_spin_splitting_coefficient_α_eV_Å": 0, "conduction_spin_splitting_meV": 0, "conduction_spin_splitting_coefficient_α_eV_Å": 0}, "ground_state": {"method": "r²SCAN+rVV10", "program": "dft", "energy_above_hull_meV_per_atom": 27, "magnetic_order": "none"}, "notes_on_the_results": {"notes": ["Without the coupling, the valence edge at Γ has three levels within 433 meV. With it, the second pair of levels there lies 153 meV lower than the first, and the third 595 meV lower. The closest fit to one threefold level has a split-off energy of 350 meV. That doesn't count as a value, since levels so far apart may be unrelated, and fit by chance.", "Without the coupling, the conduction edge isn't a threefold level that lies clear of the other bands, so it gets no split-off energy."]}, "run_times": {"this_property": ["r²SCAN single point, 2 runs (10 atoms): 10 s (36 k-points) and 22 s (120 k-points) on 4 vCPUs (Intel Xeon).", "r²SCAN single point with band energies (10 atoms, 36 k-points, bands at 75 k-points): 12 s on 16 vCPUs (Intel Xeon).", "r²SCAN single point with band energies, 2 runs (10 atoms, 36 k-points): 12 s (bands at 21 k-points) and 13 s (bands at 20 k-points) on 4 vCPUs (Intel Xeon).", "r²SCAN+SOC single point with band energies (10 atoms, 36 k-points, with a search for the band edges over many further k-points): 14 s on 16 vCPUs (Intel Xeon).", "Together these used 11 vCPU-minutes."]}}